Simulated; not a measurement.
{"formula": "BaCaAgAu", "space_group": "Amm2", "property": "Mössbauer parameters", "of": {"nucleus": "197Au"}, "method": {"name": "r²SCAN", "program": "dft", "known_error": "Those of linear gold(I) were 11 to 38% too small, and those of square-planar gold(III) up to 1.9 mm/s off, most of all where the measured one is near zero."}, "notes": ["Spin–orbit coupling is left out, which can move the gradients at and beside Au. In our tests it moved some heavy elements' by next to nothing, and Bi's in Bi₂Se₃ by over half.", "The line was fitted to shifts from −1.47 to +2.45 mm/s, so one outside that range may be further off."], "values": {"sites": {"Au": {"isomer_shift_mm_per_s": null, "quadrupole_splitting_mm_per_s": -1.91, "Vzz_1e21_V_per_m2": -16.6, "asymmetry": 0.72, "Vzz_axis": "along a"}}}, "structure": {"cell": {"a": 4.725, "b": 4.348, "c": 11.887}, "sites": [["Ba", "2a", 0, 0, 0], ["Ca", "2b", 0.5, 0, 0.2781], ["Ag", "2b", 0.5, 0, 0.5824], ["Au", "2a", 0, 0, 0.7231]], "relaxed_in": "r²SCAN", "starting_structure": "a calculated one from the Alexandria database"}, "ground_state": {"method": "r²SCAN", "program": "dft", "energy_above_hull_meV_per_atom": 53, "magnetic_order": "none"}, "notes_on_the_results": {"notes": ["The parameters are for atoms at rest. Velocities are for the γ ray of 77.3 keV. The splitting has the sign of eQVzz, for the ground level's tabulated quadrupole moment Q of +547 mb (Stone, IAEA, INDC(NDS)-0833, 2021).", "At Au the isomer shift comes out as +6.30 mm/s.", "By Löwdin's projections in the DFT code, Au's d orbitals hold 9.73 electrons, and dxy + dx²−y² − (dxz + dyz)/2 − dz² is 0.00, with z along the axis of Vzz. These counts move charge from anions to cations, so they compare only between sites with like neighbours, and to about 0.03 electron. A positive imbalance makes Vzz more positive, but uneven p orbitals, which aren't counted, often outweigh it.", "The isomer shift is against a source in Pt, from the density at the nucleus by a straight line that is fitted to the measured shifts of 12 sites. It misses those by nearly a fifth of their range, so the shift isn't given as a value."]}, "run_times": {"this_property": ["r²SCAN single point with electric field gradients (4 atoms, 8,400 k-points): 2.0 min on 16 vCPUs (Intel Xeon).", "r²SCAN single point with electric field gradients on a coarser k-mesh as a check (4 atoms, 3,234 k-points): 2.6 min on 4 vCPUs (Intel Xeon).", "r²SCAN single point (4 atoms, 1,728 k-points): 58 s on 4 vCPUs (AMD EPYC).", "Together these used 47 vCPU-minutes."]}}